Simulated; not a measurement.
{"formula": "Na5PuS5", "space_group": "C2/m", "property": "effective masses", "method": {"name": "r²SCAN without spin–orbit coupling or phonons, as the bare bands' conductivity masses, averaged over each edge's carriers at 300 K", "program": "The DFT code and BoltzTraP2 26.3.1"}, "notes": ["A carrier's mass is the harmonic mean over directions.", "The distance to the next band is the least at one k-point, among the states within 0.1 eV of the edge.", "The masses are averaged over magnetic domains.", "The moments are held in their order, which a real crystal may have lost at 300 K. Another order, even of nearly the same energy, can halve or double a heavy mass.", "Values are capped at 50 mₑ. A heavier mass is only rough, and the interpolation's noise can make it far too light.", "In reality an actinide's 5f bands are much changed by spin–orbit coupling and by correlation, which are left out, so the figures for any edge that is made of them are only a rough guide.", "The remaining notes are on the crystal's structure and ground state.", "A partly filled 5f shell has several states in r²SCAN, and a calculation can end in one that is up to 0.1 eV per atom above the lowest, with another gap and another ranking of the magnetic orders.", "r²SCAN puts the filled 5f levels of plutonium too high and the empty ones too low, so the real gap may be much wider than r²SCAN's.", "r²SCAN can choose the wrong magnetic order, or give one to a crystal that really has none."], "caution": "Some of these results are doubtful; see the notes after them.", "values": {"electron_mass_mₑ": "over 50", "electron_masses_by_direction_mₑ": {"along b": 26, "at 4° from the normal to the bc plane": "over 50", "at 4° from c": "over 50"}, "electron_density_of_states_mass_mₑ": 26, "effective_density_of_conduction_states_at_300_K_per_cm3": 3.3e+21, "distance_to_the_next_conduction_band_of_its_spin_eV": 0.02, "hole_mass_mₑ": 5.7, "hole_masses_by_direction_mₑ": {"along b": 4.0, "at 13° from [10−1]": 5.8, "at 16° from [101]": 9.7}, "hole_density_of_states_mass_mₑ": 10, "effective_density_of_valence_states_at_300_K_per_cm3": 8.4e+20, "distance_to_the_next_valence_band_of_its_spin_eV": 0.0}, "structure": {"cell": {"a": 13.073, "b": 5.469, "c": 7.853, "beta": 108.44}, "sites": [["Na", "2a", 0, 0, 0], ["Na", "4i", 0.3086, 0, 0.1775], ["Na", "4i", 0.3193, 0, 0.6406], ["Pu", "2c", 0, 0, 0.5], ["S", "2d", 0, 0.5, 0.5], ["S", "4i", 0.142, 0, 0.3328], ["S", "4i", 0.1532, 0, 0.8114]], "relaxed_in": "r²SCAN", "starting_structure": "a calculated one from the Alexandria database"}, "ground_state": {"method": "r²SCAN", "program": "dft", "energy_above_hull_meV_per_atom": 71, "magnetic_order": "antiferromagnetic"}, "notes_on_the_results": {"notes": ["Electrons: 25.6 mₑ along b, 230 at 4° from the normal to the bc plane and 570 at 4° from c, with a harmonic mean of 66. Their density-of-states mass, with all bands and valleys, is 25.9 mₑ. At the edge's own wavevector, the next band of its spin lies 0.14 eV higher. Among the states within 0.1 eV of the edge, that vertical distance falls to about 0.02 eV.", "HSE06 puts a band edge in another valley, so the masses may differ from these.", "The magnetic cell is twice as large as the crystal's primitive cell. That folds the bands, so the next band can be the same one, brought from another wavevector.", "A check of the slopes at some points suggests that the interpolation makes the holes about 10% too heavy.", "The remaining notes are on the crystal's structure and ground state.", "The ground state's moments on plutonium are the spins alone, without the orbital moments that spin–orbit coupling brings. The real moments on plutonium, and their order, may be quite different, or they may vanish."], "on_the_method": {"known_error": "We have no test on magnets or on bands as narrow as its electrons' and holes', whose masses depend strongly on the functional, and whose real carriers often hop as small polarons."}}, "run_times": {"this_property": ["r²SCAN single point with band energies, 6 runs (22 atoms, 90 k-points, spin-polarised): from 2.3 min (bands at 61 k-points) to 5.8 min (bands at 320 k-points) on 16 vCPUs (Intel Xeon), summing to 23 min.", "BoltzTraP2, band interpolation and Boltzmann transport (22 atoms, 22 bands, 585 irreducible k-points): 8 s on 4 vCPUs (AMD EPYC).", "Together these used 6.1 vCPU-hours."]}}